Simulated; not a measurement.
{"formula": "NiPtAu2", "space_group": "R3m", "property": "electric field gradients and quadrupole couplings", "method": {"name": "r²SCAN", "program": "our DFT code", "known_error": "These runs use our DFT code's usual PAW data, as the ground state did."}, "notes": ["The gradients are for atoms at rest. Vzz is the tensor's principal value of largest size. A coupling is the size of eQVzz/h, for the isotope's tabulated quadrupole moment Q (Stone, IAEA, INDC(NDS)-0833, 2021). A site's number counts its element's sites in the structure's order.", "Spin–orbit coupling is left out, which can move the gradients at and beside Pt and Au. In our tests it moved some heavy elements' by next to nothing, and Bi's in Bi₂Se₃ by over half.", "We haven't compared a gradient at Pt with measurement, so the known error doesn't cover it.", "The gradients are those of the magnetic state, whose order, uneven filling of the orbitals or slight distortion can give a site a gradient or an asymmetry that the structure's symmetry forbids. Where it makes a site's atoms differ, the largest is given. An NQR line leaves out the hyperfine field of that order, which would split it.", "The remaining notes are on the crystal's structure and ground state.", "r²SCAN can give a metal moments that are too large, or that the real one lacks, and can choose the wrong order."], "caution": "Some of these results are doubtful; see the notes after them.", "values": {"sites": {"Ni": {"Vzz_1e21_V_per_m2": -2.33, "asymmetry": 0.0, "isotope": "61Ni", "quadrupole_coupling_size_MHz": 9.13, "highest_NQR_line_MHz": 4.56}, "Pt": {"Vzz_1e21_V_per_m2": 9.08, "asymmetry": 0.0}, "Au1": {"Vzz_1e21_V_per_m2": 5.89, "asymmetry": 0.0, "Vzz_axis": "along c", "isotope": "197Au", "quadrupole_coupling_size_MHz": 77.9, "highest_NQR_line_MHz": 38.9}, "Au2": {"Vzz_1e21_V_per_m2": 3.68, "asymmetry": 0.0, "Vzz_axis": "along c", "isotope": "197Au", "quadrupole_coupling_size_MHz": 48.7, "highest_NQR_line_MHz": 24.3}}}, "structure": {"cell": {"a": 2.815, "c": 27.182}, "sites": [["Ni", "3a", 0, 0, 0], ["Pt", "3a", 0, 0, 0.2609], ["Au", "3a", 0, 0, 0.504], ["Au", "3a", 0, 0, 0.7444]], "relaxed_in": "r²SCAN", "starting_structure": "a calculated one from the Alexandria database"}, "ground_state": {"method": "r²SCAN", "program": "our DFT code", "energy_above_hull_meV_per_atom": 77, "magnetic_order": "antiferromagnetic"}, "notes_on_the_results": {"notes": ["At Au2, a coarser mesh of k-points changes the gradient by 10%.", "By Löwdin's projections in our DFT code, Au1's d orbitals hold 9.75 electrons, and dxy + dx²−y² − (dxz + dyz)/2 − dz² is −0.02, with z along the axis of Vzz; Au2's d orbitals hold 9.74 electrons, and dxy + dx²−y² − (dxz + dyz)/2 − dz² is 0.00, with z along the axis of Vzz. These counts move charge from anions to cations, so they compare only between sites with like neighbours, and to about 0.03 electron. A positive imbalance makes Vzz more positive, but uneven p orbitals, which aren't counted, often outweigh it.", "The gradient at Pt is what is left of large parts that cancel.", "The gradient at Au1 and Au2 is less sure than the known error says. Those of linear gold(I) were 11 to 38% too small, and those of square-planar gold(III) up to 1.9 mm/s off, most of all where the measured one is near zero.", "The gradient at Ni is less sure than the known error says. In our repeats of gradients over 0.3 × 10²¹ V/m² that passed our other checks, our DFT code's and VASP's sizes differed by over a quarter at 17 of 48 sites of Ni, against 4% of the sites of most other elements.", "At Ni and Pt, a coarser mesh of k-points may change the gradient by up to a quarter, or by 0.04 × 10²¹ V/m² where it is small."]}, "run_times": {"this_property": ["Our DFT code, r²SCAN single point with electric field gradients (8 atoms, 4,096 k-points, spin-polarised): 82 s on 16 vCPUs (Intel Xeon).", "Our DFT code, r²SCAN single point with electric field gradients on a coarser k-mesh as a check (8 atoms, 1,728 k-points, spin-polarised): 99 s on 16 vCPUs (Intel Xeon).", "Our DFT code, r²SCAN single point (8 atoms, 1,728 k-points, spin-polarised): 59 s on 16 vCPUs (AMD EPYC).", "Together these used 64 vCPU-minutes."]}}